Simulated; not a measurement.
{"formula": "YP", "space_group": "Fm-3m", "property": "core-level shift in X-ray photoemission", "of": {"line": "P 2p", "reference": "CoP, in space group 62"}, "method": {"name": "r²SCAN without spin–orbit coupling, with a core electron taken out of one atom in a supercell of 32 atoms, and the valence electrons relaxed (ΔSCF). Our own script subtracts the reference crystal's result", "program": "VASP 6.6.1", "known_error": "In our tests on 43 lines of metals it missed the measured shifts by 0.3 eV on average, and Pd's and Pt's in intermetallics were about 0.6 too high."}, "notes": ["A positive shift is a higher binding energy than the reference's. The initial-state part is from the level's depth in the ground state, and the screening part is positive where the hole is screened less well than in the reference. Satellites, vibrations and surfaces are left out.", "The level's depth is from the crystal's own cell, and the screening part from two runs of the supercell with the same settings, with the hole and without. There the hole's atom is a species of its own, and the others may have softer PAW files.", "The reference was calculated at its measured structure."], "caution": "Some of these results are doubtful; see the notes after them.", "values": {"binding_energy_from_the_fermi_level_eV": 126.82, "binding_energy_shift_eV": -2.68, "initial_state_part_eV": -2.91, "screening_part_eV": 0.23, "counted_from": "the Fermi level", "reference_counted_from": "the Fermi level"}, "structure": {"cell": {"a": 5.683}, "sites": [["Y", "4a", 0, 0, 0], ["P", "4b", 0.5, 0.5, 0.5]], "relaxed_in": "r²SCAN", "starting_structure": "a measured one from the Crystallography Open Database"}, "ground_state": {"method": "r²SCAN", "program": "our DFT code", "energy_above_hull_meV_per_atom": 0, "magnetic_order": "none"}, "notes_on_the_results": {"notes": ["The crystal has too few states at the Fermi level to take the hole's electron, so the supercell is left charged, with no correction for that. The energies may be too low by 0.1 to 0.3 eV."]}, "run_times": {"this_property": ["VASP, r²SCAN ground state with its core levels, 2 runs: 42 s (2 atoms, 17×17×17 k-mesh) and 2.0 min (8 atoms, 924 k-points) on 16 vCPUs (AMD EPYC).", "VASP, r²SCAN ΔSCF core-level binding energy from a ground state and a core-hole run, 3 runs: from 3.1 min (32 atoms, 32 k-points) to 20 min (64 atoms, 3×3×3 k-mesh) on 16 vCPUs, summing to 29 min.", "Together these used 8.4 vCPU-hours.", "Its runs, timed or not, include those on its reference."]}}